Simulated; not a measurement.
{"material": "amorphous SiSnO₄ on Ge", "family": "amorphous insulators on silicon, germanium and other cubic channels", "design": {"channel": "Ge", "host": "Si", "guest": "Sn", "share": 0.5, "nitrogen": 0}, "what": "one cell of amorphous SiSnO₄", "formula": "Sn19O76Si19", "method": "Quenched from the melt with the learned potential PET-MAD, which also gave the vibrations, and relaxed with its cell in r²SCAN (our DFT code). The gap with vibrations is from one snapshot, so its difference from the gap at rest is noisy. A gap is at Γ. It passes over one filled level for every 20 anions, and up to as many empty ones that are spread over fewer than ten atoms. The optical permittivity is from r²SCAN in VASP.", "check_against_measurements": {"summary": "This method failed its check, against internal photoemission from one group on 12 channels and photoemission from seven groups on silicon. Between channels, a change in the insulator's conduction edge over the channel's valence edge was 0.68 eV off (root mean square), where 0.5 was allowed and predicting no change gives 0.70. A change of insulator was 0.69 eV off for electrons, against 0.64, and 0.87 for holes, against 0.92. Without silica, both were about twice as far off as predicting no change. Against internal photoemission, the conduction edges of insulators other than silica lay 0.5 eV too low on silicon, on average, and 0.5 eV too high on germanium. Barriers for holes were 0.7 eV too high on average, and Al₂O₃'s and HfO₂'s on silicon 0.9 to 2.3 eV too high. Nine of the alloy channels weren't compared, SiGe among them. The channel's gap, which the barrier for electrons subtracts, is unchecked, as are the density, the permittivity and the bonds.", "properties": {}}, "caveats": ["By our own rule, a cell is partly crystallised if its cations' strongest Bragg peak is over half a perfect crystal's. Glassy ones have 0.15 to 0.4 of it, and some lie between.", "The hybrid's gaps of these glasses can miss those of real films by about 2 eV either way. Silica's is 9.9 eV against a measured 8.9 (Afanas'ev and Stesmans, 2000)."], "quench_ps": 13.8, "partly_crystallised": false, "density_g_cm3": 3.88, "optical_permittivity_zz": 2.818, "gap_ev": {"r2scan": 2.752, "hse06": 3.853, "dielectric_dependent_pbe0": 5.644, "dielectric_dependent_pbe0_with_vibrations": 5.453}, "cations": {"Si": {"anions_around": 4.0, "median_bond_angstrom": 1.621}, "Sn": {"anions_around": 5.053, "median_bond_angstrom": 2.006}}, "largest_force_left_ev_angstrom": 0.036, "structure_from_learned_potential": {"lattice_angstrom": [[12.027, 0.0, 0.0], [0.0, 12.027, 0.0], [0.0, 0.0, 12.027]], "sites_fractional": [["O", 0.0467, 0.9528, 0.28], ["O", 0.0024, 0.455, 0.9689], ["O", 0.302, 0.0728, 0.0391], ["Si", 0.3331, 0.2653, 0.5444], ["O", 0.1277, 0.0919, 0.9041], ["Sn", 0.1372, 0.904, 0.7115], ["Sn", 0.7838, 0.8873, 0.3398], ["O", 0.8675, 0.0718, 0.821], ["O", 0.7586, 0.5584, 0.0921], ["O", 0.2914, 0.9577, 0.694], ["O", 0.5488, 0.0216, 0.6755], ["O", 0.2648, 0.9473, 0.2212], ["O", 0.3635, 0.7822, 0.4877], ["O", 0.5589, 0.5423, 0.2841], ["O", 0.0261, 0.5954, 0.402], ["Sn", 0.3431, 0.5388, 0.6061], ["Si", 0.5581, 0.5787, 0.4151], ["Sn", 0.97, 0.0719, 0.1768], ["O", 0.0223, 0.2033, 0.5104], ["Sn", 0.0433, 0.885, 0.449], ["O", 0.1146, 0.6499, 0.9421], ["Si", 0.9006, 0.6439, 0.4134], ["Si", 0.1866, 0.1392, 0.0159], ["Si", 0.2562, 0.3664, 0.0822], ["O", 0.7328, 0.3455, 0.284], ["O", 0.1464, 0.0075, 0.4933], ["O", 0.9035, 0.7443, 0.0111], ["O", 0.4994, 0.4453, 0.8858], ["Si", 0.5955, 0.0004, 0.1847], ["O", 0.915, 0.7806, 0.3901], ["O", 0.9554, 0.9558, 0.0468], ["O", 0.324, 0.3779, 0.6122], ["Si", 0.931, 0.4116, 0.8643], ["O", 0.2419, 0.3393, 0.2124], ["O", 0.0702, 0.0709, 0.6813], ["O", 0.2046, 0.2721, 0.0011], ["Sn", 0.2829, 0.689, 0.8679], ["O", 0.8055, 0.8029, 0.1925], ["Si", 0.0945, 0.4968, 0.4633], ["O", 0.8105, 0.3643, 0.9006], ["O", 0.7082, 0.9069, 0.4854], ["Si", 0.5193, 0.5646, 0.8085], ["O", 0.9424, 0.2095, 0.3013], ["O", 0.4928, 0.5657, 0.0699], ["O", 0.6215, 0.1252, 0.2271], ["Sn", 0.0531, 0.8145, 0.9702], ["Sn", 0.6742, 0.4675, 0.1953], ["Si", 0.2694, 0.2419, 0.3013], ["Si", 0.0834, 0.5453, 0.0264], ["O", 0.3449, 0.1491, 0.242], ["O", 0.2749, 0.5914, 0.2445], ["O", 0.1608, 0.7963, 0.3447], ["Sn", 0.3826, 0.659, 0.1425], ["O", 0.4873, 0.5319, 0.683], ["Si", 0.4947, 0.4396, 0.0228], ["Sn", 0.6777, 0.3964, 0.8124], ["O", 0.8612, 0.171, 0.0985], ["O", 0.6392, 0.4947, 0.4792], ["O", 0.2536, 0.622, 0.7202], ["O", 0.7398, 0.4172, 0.6572], ["O", 0.7598, 0.1004, 0.593], ["O", 0.8281, 0.6015, 0.3079], ["O", 0.6652, 0.9635, 0.0766], ["O", 0.0545, 0.4713, 0.5875], ["Sn", 0.4067, 0.0122, 0.5966], ["Si", 0.116, 0.1196, 0.5582], ["O", 0.7753, 0.8833, 0.8814], ["O", 0.4581, 0.9872, 0.4444], ["O", 0.6538, 0.561, 0.819], ["O", 0.3865, 0.3713, 0.0569], ["O", 0.1521, 0.1905, 0.3426], ["Sn", 0.0055, 0.1516, 0.8161], ["O", 0.1221, 0.8152, 0.1197], ["Si", 0.8623, 0.9377, 0.7981], ["O", 0.6135, 0.2526, 0.7762], ["Sn", 0.7693, 0.1971, 0.231], ["O", 0.8539, 0.6268, 0.5368], ["O", 0.1149, 0.121, 0.1261], ["Sn", 0.6138, 0.1677, 0.6361], ["O", 0.9044, 0.9786, 0.4737], ["O", 0.8248, 0.0257, 0.2576], ["O", 0.6176, 0.9055, 0.2849], ["O", 0.315, 0.7378, 0.0207], ["O", 0.0005, 0.3097, 0.8032], ["Sn", 0.8759, 0.6505, 0.1532], ["O", 0.4354, 0.183, 0.5826], ["O", 0.8346, 0.9086, 0.6711], ["Si", 0.3434, 0.04, 0.1641], ["O", 0.8407, 0.3941, 0.486], ["Sn", 0.5009, 0.8365, 0.3978], ["O", 0.4483, 0.6665, 0.8544], ["O", 0.203, 0.4856, 0.0485], ["O", 0.6032, 0.3802, 0.0728], ["O", 0.9922, 0.8897, 0.8206], ["O", 0.0745, 0.812, 0.594], ["Sn", 0.803, 0.8867, 0.0421], ["Si", 0.7981, 0.9775, 0.5609], ["Sn", 0.2931, 0.6796, 0.3809], ["Si", 0.1523, 0.8775, 0.2322], ["O", 0.6374, 0.2783, 0.5156], ["Si", 0.0394, 0.2542, 0.3844], ["O", 0.4654, 0.9879, 0.1555], ["O", 0.9184, 0.5118, 0.7762], ["O", 0.4155, 0.7589, 0.2713], ["O", 0.2192, 0.5554, 0.4786], ["O", 0.4273, 0.5685, 0.4571], ["O", 0.026, 0.5865, 0.1401], ["O", 0.0773, 0.3845, 0.389], ["Si", 0.7102, 0.389, 0.5222], ["O", 0.1869, 0.8306, 0.855], ["O", 0.3337, 0.2873, 0.411], ["Sn", 0.8947, 0.4888, 0.6171], ["O", 0.5991, 0.7072, 0.427], ["O", 0.2293, 0.186, 0.5815]]}, "structure_after_r2scan": {"lattice_angstrom": [[12.178, -0.006, 0.135], [-0.006, 11.841, -0.197], [0.135, -0.197, 11.892]], "sites_fractional": [["O", 0.0506, 0.9555, 0.2857], ["O", 0.0116, 0.4518, 0.9648], ["O", 0.3044, 0.063, 0.035], ["Si", 0.3291, 0.2775, 0.5511], ["O", 0.1262, 0.0817, 0.903], ["Sn", 0.1362, 0.9078, 0.718], ["Sn", 0.7758, 0.8793, 0.3395], ["O", 0.8686, 0.0645, 0.8358], ["O", 0.7682, 0.5514, 0.0786], ["O", 0.2878, 0.9629, 0.7016], ["O", 0.5411, 0.0268, 0.6804], ["O", 0.2673, 0.9418, 0.2185], ["O", 0.3631, 0.7475, 0.5043], ["O", 0.5707, 0.5384, 0.268], ["O", 0.0335, 0.6075, 0.4094], ["Sn", 0.3573, 0.5609, 0.5932], ["Si", 0.5634, 0.5662, 0.403], ["Sn", 0.9727, 0.066, 0.1812], ["O", 0.0223, 0.2109, 0.5136], ["Sn", 0.0431, 0.8969, 0.4548], ["O", 0.1244, 0.6472, 0.9407], ["Si", 0.9068, 0.6503, 0.417], ["Si", 0.1893, 0.1281, 0.0149], ["Si", 0.2613, 0.361, 0.0792], ["O", 0.7225, 0.3432, 0.2446], ["O", 0.153, 0.0187, 0.4941], ["O", 0.909, 0.7307, 0.0108], ["O", 0.4448, 0.4777, 0.8659], ["Si", 0.5935, 0.9909, 0.1904], ["O", 0.9144, 0.7892, 0.3957], ["O", 0.9551, 0.9448, 0.0511], ["O", 0.3361, 0.3967, 0.6142], ["Si", 0.936, 0.411, 0.8626], ["O", 0.2482, 0.3413, 0.2118], ["O", 0.0681, 0.0745, 0.6847], ["O", 0.2066, 0.2626, 0.0016], ["Sn", 0.2899, 0.7004, 0.864], ["O", 0.802, 0.7894, 0.1938], ["Si", 0.0941, 0.502, 0.4662], ["O", 0.8185, 0.3612, 0.9046], ["O", 0.7158, 0.9163, 0.4901], ["Si", 0.5122, 0.5835, 0.7999], ["O", 0.9394, 0.2094, 0.3033], ["O", 0.4907, 0.5625, 0.0696], ["O", 0.6236, 0.1178, 0.2345], ["Sn", 0.0539, 0.8091, 0.9726], ["Sn", 0.6617, 0.4598, 0.1545], ["Si", 0.267, 0.2436, 0.302], ["Si", 0.0937, 0.5419, 0.0235], ["O", 0.3429, 0.1476, 0.2407], ["O", 0.2685, 0.5915, 0.2346], ["O", 0.1636, 0.8007, 0.3496], ["Sn", 0.3793, 0.6624, 0.1395], ["O", 0.5013, 0.5639, 0.6666], ["Si", 0.4762, 0.4475, 0.9921], ["Sn", 0.6833, 0.4024, 0.8308], ["O", 0.8663, 0.1586, 0.0967], ["O", 0.6438, 0.4867, 0.4692], ["O", 0.2609, 0.6325, 0.7153], ["O", 0.7323, 0.4292, 0.6652], ["O", 0.7595, 0.1047, 0.6169], ["O", 0.8415, 0.5988, 0.3106], ["O", 0.6685, 0.9501, 0.0837], ["O", 0.0502, 0.4773, 0.5903], ["Sn", 0.4006, 0.022, 0.605], ["Si", 0.1155, 0.1308, 0.5644], ["O", 0.7781, 0.8687, 0.8837], ["O", 0.4415, 0.9696, 0.4526], ["O", 0.6368, 0.5619, 0.8402], ["O", 0.3911, 0.3623, 0.0482], ["O", 0.1477, 0.1946, 0.338], ["Sn", 0.0026, 0.1487, 0.8263], ["O", 0.1191, 0.8094, 0.1237], ["Si", 0.8641, 0.9289, 0.8026], ["O", 0.6053, 0.2649, 0.7873], ["Sn", 0.7705, 0.1879, 0.2286], ["O", 0.855, 0.6296, 0.5396], ["O", 0.1171, 0.1095, 0.126], ["Sn", 0.6118, 0.1717, 0.6483], ["O", 0.9145, 0.9965, 0.4914], ["O", 0.8275, 0.0189, 0.2652], ["O", 0.6111, 0.8976, 0.2921], ["O", 0.3183, 0.7461, 0.0219], ["O", 0.0014, 0.3058, 0.7957], ["Sn", 0.8828, 0.6374, 0.1535], ["O", 0.4269, 0.1892, 0.5858], ["O", 0.8351, 0.9052, 0.6739], ["Si", 0.3452, 0.0347, 0.1612], ["O", 0.837, 0.3851, 0.4924], ["Sn", 0.4957, 0.821, 0.408], ["O", 0.4538, 0.6994, 0.8429], ["O", 0.2112, 0.4805, 0.042], ["O", 0.6003, 0.3931, 0.0043], ["O", 0.9922, 0.8813, 0.8214], ["O", 0.0811, 0.817, 0.5924], ["Sn", 0.805, 0.8721, 0.0447], ["Si", 0.8043, 0.9847, 0.5702], ["Sn", 0.2813, 0.6767, 0.3772], ["Si", 0.1538, 0.8765, 0.2345], ["O", 0.6357, 0.275, 0.5234], ["Si", 0.0357, 0.2574, 0.3858], ["O", 0.4669, 0.9835, 0.1549], ["O", 0.915, 0.5124, 0.7794], ["O", 0.4094, 0.7578, 0.2769], ["O", 0.2203, 0.552, 0.4755], ["O", 0.4338, 0.5501, 0.4368], ["O", 0.0343, 0.5814, 0.1407], ["O", 0.0695, 0.3906, 0.3865], ["Si", 0.7073, 0.3882, 0.5302], ["O", 0.1878, 0.8376, 0.8615], ["O", 0.326, 0.2891, 0.415], ["Sn", 0.891, 0.4906, 0.6181], ["O", 0.602, 0.6991, 0.4236], ["O", 0.2208, 0.2071, 0.5945]]}, "run_times": ["r²SCAN and HSE06 on the channel's crystal in our DFT code (8 atoms): 44 s on 16 vCPUs (Intel Xeon).", "melt, quench and vibrations of the glass with PET-MAD, 6 runs (114 atoms): 2,376 to 2,597 s each on 4 vCPUs (AMD EPYC).", "r²SCAN relaxation of the glass in our DFT code, 6 runs (114 atoms): 171 to 1,532 s each on 16 vCPUs (AMD EPYC, Intel Xeon).", "levels of the glass in our DFT code, once with HSE06 and twice with dielectric-dependent PBE0, 6 runs (114 atoms): 334 to 746 s each on 16 vCPUs (AMD EPYC, Intel Xeon).", "melt and quench of the insulator on the channel with PET-MAD, 10 runs (242 atoms): 698 to 1,727 s each on 16 vCPUs (AMD EPYC, Intel Xeon).", "r²SCAN relaxation of the stack in our DFT code, 10 runs (242 atoms): 333 to 1,221 s each on 16 vCPUs (AMD EPYC, Intel Xeon)."]}